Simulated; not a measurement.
{"formula": "Tl2PbNi2O6", "space_group": "C2/m", "property": "Bader charges", "method": {"name": "r²SCAN+U (U = 2.4 eV on Ni), with Bader's analysis of the density", "program": "our DFT code", "known_error": "In our tests on over 100 crystals, our DFT code's and VASP's mean charges of an element differed by 0.01 e in the median, and by about 0.3 e at most, in perchlorates, where our DFT code's match a calculation with all the electrons."}, "notes": ["A Bader charge is not an oxidation state: in a salt it's usually smaller, and in an alloy it also counts how the atoms share the space.", "Our own script averages the atoms' charges, and gives any maximum of the density on a bond between two like atoms of a non-metal or metalloid to those atoms.", "Electrons between the atoms, as in an electride, count as an atom's unless the density has a maximum there.", "The values leave out spin–orbit coupling.", "The remaining notes are on the crystal's structure and ground state.", "r²SCAN+U can choose the wrong magnetic order, or give one to a crystal that really has none."], "caution": "The crystal's structure or ground state is in some doubt; see the notes after the results.", "values": {"mean_charges_e": {"Tl": 1.07, "Pb": 2.01, "Ni": 1.31, "O": -1.13}, "mean_basin_volumes_Å3": {"Tl": 20.4, "Pb": 13.9, "Ni": 9.0, "O": 12.8}}, "structure": {"cell": {"a": 5.487, "b": 9.495, "c": 6.113, "beta": 109.13}, "sites": [["Tl", "4g", 0, 0.171, 0], ["Pb", "2c", 0, 0, 0.5], ["Ni", "4h", 0, 0.3349, 0.5], ["O", "4i", 0.2768, 0, 0.3111], ["O", "8j", 0.2356, 0.1775, 0.6919]], "relaxed_in": "r²SCAN+U (U = 2.4 eV on Ni)", "starting_structure": "a calculated one from the Alexandria database"}, "ground_state": {"method": "r²SCAN+U", "program": "our DFT code", "energy_above_hull_meV_per_atom": 210, "magnetic_order": "ferromagnetic", "kind_of_order_is_decided_in_this_method": false}, "notes_on_the_results": {"notes": ["The remaining notes are on the crystal's structure and ground state.", "The magnetic order is undecided, since the lowest states are too close to rank with confidence.", "The crystal comes out as a metal with its U, which suits insulators: a U favours moments, and an order of charges or orbitals that would open a gap can be missed."]}, "run_times": {"this_property": ["Our DFT code, r²SCAN+U single point with Bader charges (11 atoms, 720 k-points, spin-polarised): 35 s on 16 vCPUs (AMD EPYC)."]}}